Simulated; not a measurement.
{"formula": "PbCdMn2Br8", "space_group": "P2/m", "property": "refractive index and optical absorption", "method": {"name": "r²SCAN+U+rVV10 by independent particles, moved to HSE06's gap, without excitons, local fields, phonons or spin–orbit coupling", "program": "dft", "known_error": "We have no test on magnets, and in our tests on 54 other crystals with direct gaps over 1.2 eV, it missed the refractive index measured below the gap by 3% on average."}, "notes": ["In a magnet one shift for all transitions is crude, and those within an ion's own shell, which colour many such crystals, are missing. If p, d or f levels of Pb form a band edge, spin–orbit coupling mixes them, which can brighten a weak or forbidden transition, though not one that parity forbids, and can shrink the spread between polarisations.", "The onsets share the error of HSE06's gap. In our tests on 44 magnetic insulators of 3d metals, HSE06 missed the measured gap, mostly an edge of absorption, by 0.7 eV on average, and was usually too wide.", "The remaining notes are on the crystal's structure and ground state.", "In our tests on five chlorides and bromides, the gap in r²SCAN with a U was up to 1.5 eV too narrow.", "r²SCAN+U+rVV10 can choose the wrong magnetic order, or give one to a crystal that really has none."], "values": {"refractive_index_at_long_wavelengths": 2.08, "electronic_permittivity": 4.33, "refractive_index_at_589_nm": 2.16, "refractive_index_at_589_nm_by_polarisation": {"at 41° from c": 2.15, "at 42° from a": 2.16, "along b": 2.17}, "birefringence_at_long_wavelengths": 0.021, "birefringence_at_589_nm": 0.013, "abbe_number": 18, "onset_of_direct_absorption_at_1_per_μm_eV": 3.78, "onset_above_band_gap_eV": 0.42, "onset_of_direct_absorption_at_10_per_μm_eV": 4.25, "direct_absorption_at_589_nm_per_μm": 0, "efficiency_of_an_ideal_solar_cell_0.5_μm_thick_by_direct_absorption_percent": 0.3}, "structure": {"cell": {"a": 6.341, "b": 8.176, "c": 6.748, "beta": 90.44}, "sites": [["Pb", "1a", 0, 0, 0], ["Cd", "1b", 0, 0.5, 0], ["Mn", "2l", 0.5, 0.2581, 0.5], ["Br", "2m", 0.2734, 0, 0.6373], ["Br", "2n", 0.2598, 0.5, 0.6519], ["Br", "4o", 0.2607, 0.2683, 0.1661]], "relaxed_in": "r²SCAN+U+rVV10 (U = 1.7 eV on Mn)", "starting_structure": "a calculated one from the Alexandria database"}, "ground_state": {"method": "r²SCAN+U+rVV10", "program": "dft", "energy_above_hull_meV_per_atom": 61, "magnetic_order": "antiferromagnetic"}, "notes_on_the_results": {"notes": ["Every transition is moved up by 0.57 eV, which makes the least direct gap 3.54 eV, as in HSE06. The band gap in HSE06 is 3.36 eV, and without phonons nothing is absorbed between the two.", "The transition across r²SCAN+U+rVV10's least direct gap is weak: its Kane energy 2|p|²/m is 0.01 eV, as a mean over polarisations. The first transition at that point whose mean Kane energy is 1 eV or more lies 0.58 eV higher.", "Some polarisation reaches 1 per μm at 3.76 eV, and at 3.87 eV all of them do, a spread of 0.11 eV. The first polarisation lies nearly perpendicular to the ab plane and the last nearly perpendicular to the bc plane, 83° apart.", "Up to 11 eV, the mean ε₂, smoothed by 0.1 eV, has a peak of 6.6 at 5.6 eV."]}, "run_times": {"this_property": ["HSE06 single point with band energies (24 atoms, 18 k-points, bands at 8 k-points, spin-polarised): 72 s on 32 vCPUs (Intel Xeon).", "r²SCAN+U+rVV10 single point with independent-particle optics (24 atoms, 60 k-points, 30-point k-mesh for the optics, 263 bands, k·p interpolation between the k-points, spin-polarised): 2.5 min on 16 vCPUs (Intel Xeon).", "r²SCAN+U+rVV10 single point with independent-particle optics (24 atoms, 60 k-points, 1 k-point for the optics, 72 empty bands, spin-polarised): 94 s on 16 vCPUs (Intel Xeon).", "Together these used 1.7 vCPU-hours."]}}